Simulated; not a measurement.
{"conductor": "Mo (bcc)", "space_group": "Im-3m (229)", "shape": "a free-standing (110) film", "atoms_in_the_bare_cut's_repeat": "Mo5", "cover_on_the_upper_face": "N", "nominal_thickness_nm_at_r²SCAN's_lattice": 1.12, "series": ["The (110) films of Mo (bcc), with N on the upper face", "Covers on the 1.12 nm (110) film of Mo (bcc)"], "about": "The ballistic conductance counts the channels that are open along the current, with the atoms at rest. It's the most that this perfect periodic structure could pass, with ideal contacts, and isn't a resistivity: a real line conducts far less once it's longer than a mean free path, and roughness can scatter its surface's states most.", "method": "Plane-wave PAW DFT in VASP, in r²SCAN, PBEsol and RPBE, at 450 eV, with the datasets N and Mo_pv, about 13 Å of vacuum and no dipole correction. The structure is r²SCAN's, and in PBEsol and RPBE it's scaled evenly to that method's own bulk volume, without being relaxed again. The self-consistent run, which gives the work function, has a Gaussian smearing of 0.06 eV, and k-points that span 60 Å or more. In its fixed potential we took the bands and their slopes at 1293 k-points in r²SCAN, on a mesh that is 3 times as fine near the Fermi level. Our own script then continued each level linearly across its cell of that mesh, found the chemical potential at 300 K, and averaged the number of open channels over the electrons' energies. The bulk's values are calculated likewise, along the same direction. The nominal thickness is that of a layer that holds the conductor's atoms at the bulk's mean volume for an atom. The adsorption energy is over the bare film and half of a molecule of N2, at 0 K and with no zero-point energy, so a negative one binds. 1 fΩ m² is 10⁻¹⁵ Ω m², and one quantum is 77.5 µS.", "structure_found_by": "It's a flat cut through the crystal. It keeps r²SCAN's bulk lattice along its plane, in the shortest repeat. PBEsol relaxed all its atoms, both as cut and from a shaken start with no symmetry. The shaken one ended no lower, to within 4 meV, so r²SCAN then relaxed the other. Longer repeats and other packings weren't searched, so it needn't be the lowest form, and a real film might reconstruct or break up. One N atom in each 2 of those repeats was then set on the upper face at 6 places in turn, and the whole film was shaken and relaxed in PBEsol. Those ended up to 0.00 eV apart, and r²SCAN relaxed the lowest, in any symmetry that it nearly had and that cost it no energy. Other coverages, other orders and starts beneath the face weren't tried. The cover has one atom in every 2 repeats of the bare film, or 7.1 per nm². It's perfectly ordered, so it changes the bands but scatters nothing. Its atoms lie 3.2 Å apart, in rows that are 4.5 Å apart and run at 55° to [1-1-1] and 0° to [001]. r²SCAN's relaxation has 0.1 eV of smearing, and k-points that span 40 Å or more. With those it also tried a start with parallel moments and one with mixed signs. No moment of 0.1 μB stayed that lowers the cell by 3 meV, so the final runs start with no spin.", "tests": "Our sums gave free electrons' exact conductance within 1% in one, two and three dimensions, but they can miscount at a node or a small gap, usually upwards, unless the mesh there is very fine. Several metals' bulk conductances are within about 1% of those that a second code, our DFT code, gave by another method, and CoSi's and CuAl2's within 3%. A finer mesh moved most tested bulks' by at most about 1%. In seven films, of Cu, Ru, Mo, NiAl, MoP, CoSi and NbAs, a cutoff of 600 eV, 5 Å more vacuum, denser k-points or a finer mesh for the bands moved r²SCAN's conductance by at most 1.1%, its excess energy by 0.4% and its work function by 0.03 eV (0.7%). ", "lab_check": "The conductance hasn't been checked against measurements. The work functions missed our check, on 24 clean faces of ten elements, in films of 1.5 nm or more, against Derry, Kern and Worth's recommended values (as arXiv:1902.07811 quotes them). On average r²SCAN's were 0.28 eV (5.9%) off, PBEsol's 0.20 eV (4.2%) and RPBE's 0.41 eV (8.7%), mostly too low, where our mark was 5%. Their changes between faces were 38 to 43% off, against a mark of 35%, though about 89% had the right sign.", "results": {"r²SCAN": {"ballistic_conductance_along": {"[1-1-1]": {"in_quanta_of_2e2_over_h_per_nm_of_width": 13.0, "per_area_of_the_cross_section_per_fOhm_m2": 0.904, "the_bulk's_per_fOhm_m2": 1.2, "over_the_bulk's": 0.751, "over_the_bare_film's": 0.683, "quanta_with_the_chemical_potential_shifted_by_eV": {"-0.2": 14.7, "-0.1": 14.5, "+0.1": 12.3, "+0.2": 13.2}, "conductivity_over_the_bulk's_if_all_states_had_one_lifetime": 0.527}, "[001]": {"in_quanta_of_2e2_over_h_per_nm_of_width": 11.6, "per_area_of_the_cross_section_per_fOhm_m2": 0.807, "the_bulk's_per_fOhm_m2": 1.23, "over_the_bulk's": 0.655, "over_the_bare_film's": 0.595, "quanta_with_the_chemical_potential_shifted_by_eV": {"-0.2": 14.1, "-0.1": 13.6, "+0.1": 10.9, "+0.2": 11.9}, "conductivity_over_the_bulk's_if_all_states_had_one_lifetime": 0.471}}, "density_of_states_at_the_chemical_potential_per_eV_and_atom_of_the_conductor": 0.595, "the_bulk's_density_of_states": 0.543, "mean_of_the_two_faces'_work_functions_eV": 5.09, "adsorption_energy_eV_per_atom": -1.65}, "PBEsol": {"lengths_scaled_by": 0.992, "ballistic_conductance_along": {"[1-1-1]": {"in_quanta_of_2e2_over_h_per_nm_of_width": 13.9, "per_area_of_the_cross_section_per_fOhm_m2": 0.975, "the_bulk's_per_fOhm_m2": 1.29, "over_the_bulk's": 0.755, "over_the_bare_film's": 0.687, "quanta_with_the_chemical_potential_shifted_by_eV": {"-0.2": 15.4, "-0.1": 15.4, "+0.1": 13.6, "+0.2": 14.1}, "conductivity_over_the_bulk's_if_all_states_had_one_lifetime": 0.516}, "[001]": {"in_quanta_of_2e2_over_h_per_nm_of_width": 12.2, "per_area_of_the_cross_section_per_fOhm_m2": 0.856, "the_bulk's_per_fOhm_m2": 1.31, "over_the_bulk's": 0.652, "over_the_bare_film's": 0.6, "quanta_with_the_chemical_potential_shifted_by_eV": {"-0.2": 14.6, "-0.1": 14.2, "+0.1": 11.8, "+0.2": 12.4}, "conductivity_over_the_bulk's_if_all_states_had_one_lifetime": 0.466}}, "density_of_states_at_the_chemical_potential_per_eV_and_atom_of_the_conductor": 0.652, "the_bulk's_density_of_states": 0.584, "mean_of_the_two_faces'_work_functions_eV": 5.11, "adsorption_energy_eV_per_atom": -1.72}, "RPBE": {"lengths_scaled_by": 1.0062, "ballistic_conductance_along": {"[1-1-1]": {"in_quanta_of_2e2_over_h_per_nm_of_width": 13.4, "per_area_of_the_cross_section_per_fOhm_m2": 0.927, "the_bulk's_per_fOhm_m2": 1.22, "over_the_bulk's": 0.759, "over_the_bare_film's": 0.69, "quanta_with_the_chemical_potential_shifted_by_eV": {"-0.2": 14.7, "-0.1": 14.8, "+0.1": 12.9, "+0.2": 13.7}, "conductivity_over_the_bulk's_if_all_states_had_one_lifetime": 0.525}, "[001]": {"in_quanta_of_2e2_over_h_per_nm_of_width": 11.9, "per_area_of_the_cross_section_per_fOhm_m2": 0.822, "the_bulk's_per_fOhm_m2": 1.25, "over_the_bulk's": 0.659, "over_the_bare_film's": 0.605, "quanta_with_the_chemical_potential_shifted_by_eV": {"-0.2": 13.9, "-0.1": 13.9, "+0.1": 11.3, "+0.2": 12.3}, "conductivity_over_the_bulk's_if_all_states_had_one_lifetime": 0.47}}, "density_of_states_at_the_chemical_potential_per_eV_and_atom_of_the_conductor": 0.676, "the_bulk's_density_of_states": 0.602, "mean_of_the_two_faces'_work_functions_eV": 4.87, "adsorption_energy_eV_per_atom": -1.23}}, "agreement_on_the_conductance_per_area": {"[1-1-1]": {"range_across_methods_as_percent_of_their_mean": 8, "it_is": "below the bulk's in every method"}, "[001]": {"range_across_methods_as_percent_of_their_mean": 6, "it_is": "below the bulk's in every method"}}, "inside_the_film": {"about": "In r²SCAN. The shares of the conductance along [1-1-1] weigh each state by its projections on the atoms' spheres, which favour d orbitals.", "layers": 5, "spacings_of_the_top_layers_in_the_bulk_and_here_A": [[2.23, 2.228], [2.23, 2.242], [2.23, 2.242]], "the_cover": {"atoms_per_nm2": 7.1, "height_over_the_conductor's_highest_atom_A": 1.02, "bonds_within_1.25_times_its_shortest_A": {"Mo": [1.94, 1.94, 2.09]}, "percent_of_the_conductance": 1.4}, "percent_of_the_conductance_by_layer_from_the_top": [["Mo2", 21.2], ["Mo2", 14.2], ["Mo2", 15.5], ["Mo2", 15.7], ["Mo2", 32.0]]}, "structure_in_r²SCAN": {"repeat_A": [[1.821, 2.5753, 0.0], [-3.642, 2.5753, 0.0]], "currents'_directions": {"[1-1-1]": [1.0, 0.0, 0.0], "[001]": [0.577, 0.816, 0.0]}, "atoms_A": [["Mo", -0.071, 0.058, 7.626], ["Mo", 0.842, 1.344, 9.727], ["Mo", -0.073, 0.06, 11.987], ["Mo", 0.851, 1.338, 14.18], ["Mo", -0.079, 0.064, 16.546], ["Mo", -0.98, 2.632, 7.587], ["Mo", -0.071, 3.921, 9.741], ["Mo", -0.981, 2.633, 11.965], ["Mo", -0.071, 3.921, 14.256], ["Mo", -0.949, 2.611, 16.346], ["N", 0.433, 1.633, 17.567]]}, "run_times": ["r²SCAN relaxation of a bulk crystal, in VASP, 2 runs (1 atoms): 13 to 24 s each on 16 vCPUs (AMD EPYC).", "r²SCAN bands of a bulk crystal, in VASP (1 atoms): 185 s on 16 vCPUs (AMD EPYC).", "PBEsol relaxation of a bulk crystal, in VASP, 2 runs (1 atoms): 6 to 12 s each on 16 vCPUs (AMD EPYC).", "PBEsol bands of a bulk crystal, in VASP (1 atoms): 104 s on 16 vCPUs (AMD EPYC).", "RPBE relaxation of a bulk crystal, in VASP, 2 runs (1 atoms): 9 to 10 s each on 16 vCPUs (AMD EPYC).", "RPBE bands of a bulk crystal, in VASP (1 atoms): 79 s on 16 vCPUs (AMD EPYC).", "PBEsol relaxation of a film, in VASP, 9 runs (5 to 11 atoms): 96 to 1,433 s each on 16 vCPUs (AMD EPYC).", "r²SCAN relaxation of a film, in VASP, 2 runs (5 to 11 atoms): 248 to 1,246 s each on 16 vCPUs (AMD EPYC).", "r²SCAN single point of a film, in VASP, 5 runs (5 to 11 atoms): 109 to 1,116 s each on 16 vCPUs (AMD EPYC).", "r²SCAN bands of a film, in VASP, 2 runs (5 to 11 atoms): 3,107 to 10,646 s each on 16 vCPUs (AMD EPYC, Intel Xeon).", "r²SCAN single point of a bulk crystal, in VASP (1 atoms): 61 s on 16 vCPUs (AMD EPYC).", "PBEsol bands of a film, in VASP, 2 runs (5 to 11 atoms): 1,406 to 5,590 s each on 16 vCPUs (AMD EPYC).", "PBEsol single point of a bulk crystal, in VASP (1 atoms): 27 s on 16 vCPUs (AMD EPYC).", "RPBE bands of a film, in VASP, 2 runs (5 to 11 atoms): 1,690 to 5,701 s each on 16 vCPUs (AMD EPYC).", "RPBE single point of a bulk crystal, in VASP (1 atoms): 32 s on 16 vCPUs (AMD EPYC).", "PBEsol relaxation of a film, in VASP, which ended unfinished (11 atoms): 2,688 s on 16 vCPUs (AMD EPYC).", "r²SCAN relaxation of a molecule, in VASP, 2 runs (2 atoms): 21 to 35 s each on 16 vCPUs (AMD EPYC).", "r²SCAN single point of a molecule, in VASP (2 atoms): 20 s on 16 vCPUs (AMD EPYC).", "PBEsol single point of a film, in VASP (5 atoms): 102 s on 16 vCPUs (AMD EPYC).", "PBEsol relaxation of a molecule, in VASP, 2 runs (2 atoms): 8 to 25 s each on 16 vCPUs (AMD EPYC, Intel Xeon).", "PBEsol single point of a molecule, in VASP (2 atoms): 11 s on 16 vCPUs (AMD EPYC).", "RPBE single point of a film, in VASP (5 atoms): 63 s on 16 vCPUs (AMD EPYC).", "RPBE relaxation of a molecule, in VASP, 2 runs (2 atoms): 7 to 18 s each on 16 vCPUs (AMD EPYC, Intel Xeon).", "RPBE single point of a molecule, in VASP (2 atoms): 19 s on 16 vCPUs (AMD EPYC)."]}